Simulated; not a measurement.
{"formula": "RbTbGeBr6", "space_group": "P312", "property": "band gap", "method": {"name": "HSE06, without phonons or spin–orbit coupling", "program": "our DFT code"}, "notes": ["HSE06's band edges were sought on its k-mesh, at points where the ground state's bands lie at or near their edges, and where its own levels pointed to a narrower gap. So a place that symmetry doesn't fix is usually taken from those bands, and is only rough.", "Real 4f levels can lie within the gap, and absorb light below it.", "Coordinates of k are in the reciprocal axes of the conventional cell.", "The remaining notes are on the crystal's structure and ground state.", "Tb is calculated as trivalent, with its 4f electrons held in the core, so their moment and levels are left out. Its PAW file is pslibrary's, regenerated with an added f projector that was set by agreement with VASP."], "structure": {"cell": {"a": 7.273, "c": 7.153}, "sites": [["Rb", "1a", 0, 0, 0], ["Tb", "1d", "1/3", "2/3", 0.5], ["Ge", "1f", "2/3", "1/3", 0.5], ["Br", "6l", -0.0006, 0.376, 0.2732]], "relaxed_in": "r²SCAN+rVV10", "starting_structure": "a calculated one from the Alexandria database"}, "values": {"band_gap_eV": 4.33, "gap_type": "direct", "valence_top_at": "near k = (0.67, −0.33, 0.25)", "conduction_bottom_at": "near k = (0.67, −0.33, 0.25)", "least_direct_gap_eV": 4.33}, "ground_state": {"method": "r²SCAN+rVV10", "program": "our DFT code", "energy_above_hull_meV_per_atom": 32, "band_gap_eV": 3.75, "magnetic_order_without_4f_moments": "none"}, "notes_on_the_results": {"on_the_method": {"known_error": "In our tests on ten ionic halides to which it gave 4 to 6 eV, HSE06 was 1.1 to 2.6 eV narrower than the measured band gap."}}, "run_times": {"this_property": ["Our DFT code, HSE06 single point with band energies (9 atoms, 3×3×3 k-mesh, bands at 6 k-points): 75 s on 16 vCPUs (Intel Xeon)."]}}